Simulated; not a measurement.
{"formula": "Fe2NbAl", "space_group": "P4/mmm", "property": "orbital make-up of the electronic states", "method": {"name": "r²SCAN, with Löwdin's projections of the states", "program": "our DFT code", "known_error": "In our tests on 61 crystals, our DFT code and VASP agreed within 0.05 eV on a centre and 1 point on a share nine times in ten, but another choice of orbitals often changes a share by 10 to 60% of itself, and typically moves a centre by 0.1 eV, or by 0.3 for an early metal's d and 0.7 for a metal's p."}, "notes": ["Our DFT code projects the states on free atoms' orbitals, made orthogonal by Löwdin's method, and our own script averages over energy, so counts and shares are approximate.", "A shell's centre is the mean energy of the middle 80% of its filled states, over all its element's atoms, and its marks are the means around their 10% and 90% points. Its count includes its share of the bonds, so a formally empty shell has one too.", "Energies are from the Fermi level, and states are counted down to −12 eV, or −17 for Nb 4d and Al 3p. A shell may have gaps between its marks, so its centre is a mean and needn't be a level. Weight in a distant band can pull a mark far out, and the centre too.", "Densities of states are of both spins, and are converged to about 5%, except beside narrow peaks and in dips. Those at the Fermi level are averaged over about 0.1 eV, so beside a steep edge they take in its tail.", "The rest of the states lies in shells that aren't named, such as most elements' outer s, or in no orbital, as between the atoms. Most metals' empty p shells aren't projected on, so their neighbours' counts and shares take in part of that weight.", "The remaining notes are on the crystal's structure and ground state.", "r²SCAN puts the magnetic metals Cr, Fe and Co too low in energy beside many of their compounds, so one that has been made can seem unstable, most of all where that element is among its competing phases.", "r²SCAN can give a metal moments that are too large, or that the real one lacks, and can choose the wrong order."], "caution": "The crystal's structure or ground state is in some doubt; see the notes after the results.", "structure": {"cell": {"a": 4.227, "c": 3.038}, "sites": [["Fe", "2e", 0, 0.5, 0.5], ["Nb", "1a", 0, 0, 0], ["Al", "1c", 0.5, 0.5, 0]], "relaxed_in": "r²SCAN", "starting_structure": "a calculated one from the Open Quantum Materials Database"}, "values": {"filled_shells": {"Fe 3d": {"electrons_per_atom": 6.8, "centre_eV": -2.55, "lower_mark_eV": -4.3, "upper_mark_eV": -1.0}, "Nb 4d": {"electrons_per_atom": 4.4, "centre_eV": -2.97, "lower_mark_eV": -5.2, "upper_mark_eV": -1.2}, "Al 3p": {"electrons_per_atom": 2.5, "centre_eV": -3.55, "lower_mark_eV": -6.5, "upper_mark_eV": -1.1}}, "states_at_the_fermi_level_per_eV_per_atom": 0.37, "mean_states_per_eV_per_atom_in_ranges_from_the_fermi_level": {"−1.5 to 0 eV": 0.72, "−0.3 to 0 eV": 0.28, "0 to 0.3 eV": 0.73, "0 to 1.5 eV": 0.71}, "shares_at_the_fermi_level_percent": {"Fe 3d": 57, "Nb 4d": 24, "Al 3p": 5, "the rest": 14}, "states_at_the_fermi_level_per_eV_per_atom_of_its_element": {"Fe 3d": 0.42, "Nb 4d": 0.36, "Al 3p": 0.078}}, "ground_state": {"method": "r²SCAN", "program": "our DFT code", "energy_above_hull_meV_per_atom": 71, "magnetic_order": "antiferromagnetic"}, "notes_on_the_results": {"notes": ["Within 1.5 eV of the Fermi level the density of states, per eV and atom and averaged over about 0.1 eV, is highest (1.57) at the lower end of that range. Within 1.5 eV of the Fermi level it is lowest (0.28) at −0.15 eV.", "The remaining notes are on the crystal's structure and ground state.", "Another structure of this formula, one from the Materials Project in space group Fm-3m, lies 54 meV per atom below the crystal."]}, "run_times": {"this_property": ["Our DFT code, r²SCAN single point with density of states (8 atoms, 486 k-points, 2,816-point k-mesh for the density of states, spin-polarised): 33 s on 16 vCPUs (Intel Xeon)."]}}